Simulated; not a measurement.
{"series": "Permittivity and gap: Ruddlesden–Popper Ca₄M₃O₁₀, as a (001) film at +2% biaxial strain", "what_changes": "M", "about": "These values are gathered from the members' own records, and the series may have further members that aren't given here. A pair of members is compared in the methods that have both. The methods disagree on it if two put it in opposite orders, each by more than any stated margin, and it's otherwise too close to tell if one is within that margin. Signs are counted likewise. A percentage is null where the mean size is within the margin. Agreement between methods doesn't show that they're right.", "quantities": [{"quantity": "1000 over the static permittivity normal to the film"}, {"quantity": "1000 over the mean static permittivity"}, {"quantity": "the permittivity between fields of ±1 MV/cm normal to the film", "methods_and_checks": [{"for": ["Hf", "Zr"], "about": "DFT in VASP at 0 K, in small ordered cells, from structures that the learned potential PET-MAD proposed. Each functional has its own relaxations. For such cells it has no check against measurements."}, {"for": ["Ti"], "about": "DFT in VASP at 0 K, in small ordered cells, from structures that the learned potential PET-MAD proposed. Each functional has its own relaxations. Of the checks against measurements that bear on such cells, r²SCAN+rVV10 passed none and missed 1, as the members' records say."}], "agreement": {"margin": 0.9, "all methods": {"on_each_pair's_order": {"agree": 3, "disagree": 0}}, "PBEsol against r²SCAN+rVV10": {"on_each_pair's_order": {"agree": 3, "disagree": 0}, "mean_difference": 1.57, "mean_absolute_difference_as_percent_of_the_mean_size": 6.6}, "LDA against r²SCAN+rVV10": {"on_each_pair's_order": {"agree": 3, "disagree": 0}, "mean_difference": 0.4, "mean_absolute_difference_as_percent_of_the_mean_size": 3.4}}}, {"quantity": "the gap, in eV", "methods_and_checks": ["DFT in VASP at 0 K, in small ordered cells, from structures that the learned potential PET-MAD proposed. Each functional has its own relaxations, but for the hybrids and any G₀W₀, which are on the r²SCAN+rVV10 structures. Of the checks against measurements that bear on such cells, HSE06 passed 1 and missed none, as the members' records say."], "agreement": {"margin": 0.02, "all methods": {"on_each_pair's_order": {"agree": 3, "disagree": 0}}, "PBEsol against r²SCAN+rVV10": {"on_each_pair's_order": {"agree": 3, "disagree": 0}, "mean_difference": -0.48, "mean_absolute_difference_as_percent_of_the_mean_size": 11.8}, "LDA against r²SCAN+rVV10": {"on_each_pair's_order": {"agree": 3, "disagree": 0}, "mean_difference": -0.517, "mean_absolute_difference_as_percent_of_the_mean_size": 12.7}, "HSE06 against r²SCAN+rVV10": {"on_each_pair's_order": {"agree": 3, "disagree": 0}, "mean_difference": 1.14, "mean_absolute_difference_as_percent_of_the_mean_size": 28.2}, "dielectric-dependent hybrid against r²SCAN+rVV10": {"on_each_pair's_order": {"agree": 3, "disagree": 0}, "mean_difference": 1.56, "mean_absolute_difference_as_percent_of_the_mean_size": 38.6}}}]}